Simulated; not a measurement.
{"formula": "KCuBr2F", "space_group": "P2_1/m", "property": "refractive index and optical absorption", "method": {"name": "r²SCAN+rVV10 by independent particles, moved to HSE06's gap, without excitons, local fields, phonons or spin–orbit coupling", "program": "dft", "known_error": "We have no test on magnets, and in our tests on 54 other crystals with direct gaps over 1.2 eV, it missed the refractive index measured below the gap by 3% on average."}, "notes": ["The onsets share the error of HSE06's gap. In our tests on 44 magnetic insulators of 3d metals, HSE06 missed the measured gap, mostly an edge of absorption, by 0.7 eV on average, and was usually too wide.", "The remaining notes are on the crystal's structure and ground state.", "Without a U, the gap in r²SCAN+rVV10 of a compound with moments on an open d shell can be several times too narrow.", "r²SCAN+rVV10 can choose the wrong magnetic order, or give one to a crystal that really has none."], "caution": "Some of these results are doubtful; see the notes after them.", "values": {"refractive_index_at_long_wavelengths": 1.96, "electronic_permittivity": 3.85, "refractive_index_at_589_nm": 2.28, "refractive_index_at_589_nm_by_polarisation": {"nearly perpendicular to the bc plane": 1.91, "at 5° from c": 2.1, "along b": 2.73}, "birefringence_at_long_wavelengths": 0.305, "birefringence_at_589_nm": 0.823, "abbe_number": null, "onset_of_direct_absorption_at_1_per_μm_eV": 2.21, "onset_above_band_gap_eV": 0.03, "onset_of_direct_absorption_at_10_per_μm_eV": 2.52, "direct_absorption_at_589_nm_per_μm": 0, "efficiency_of_an_ideal_solar_cell_0.5_μm_thick_by_direct_absorption_percent": 17.9}, "structure": {"cell": {"a": 6.965, "b": 4.235, "c": 8.071, "beta": 106.6}, "sites": [["K", "2e", 0.1089, 0.25, 0.3245], ["Cu", "2e", 0.3722, 0.25, 0.7897], ["Br", "2e", 0.6037, 0.25, 0.3736], ["Br", "2e", 0.7113, 0.25, 0.9526], ["F", "2e", 0.0988, 0.25, 0.688]], "relaxed_in": "r²SCAN+rVV10", "starting_structure": "a calculated one from the Alexandria database"}, "ground_state": {"method": "r²SCAN+rVV10", "program": "dft", "energy_above_hull_meV_per_atom": 43, "magnetic_order": "antiferromagnetic"}, "notes_on_the_results": {"notes": ["Every transition is moved up by 1.60 eV, which makes the least direct gap 2.20 eV, as in HSE06. That is also its band gap, to within 0.02 eV.", "The transition across r²SCAN+rVV10's least direct gap is forbidden or nearly so: its Kane energy 2|p|²/m is under 0.01 eV. No transition at that point up to 3.0 eV higher has a mean Kane energy of 1 eV.", "Some polarisation reaches 1 per μm at 2.20 eV, and at 2.67 eV all of them do, a spread of 0.46 eV. The first polarisation lies along b and the last perpendicular to the bc plane, 90° apart.", "Up to 9 eV, the mean ε₂, smoothed by 0.1 eV, has peaks of 3.6 at 2.6 eV, 1.7 at 5.1 eV and 0.56 at 6.4 eV.", "The mean index rises by 0.6821 from 656 to 486 nm, for an Abbe number of 1.9, which doesn't count, since the crystal absorbs at or near those wavelengths.", "Sunlight (AM1.5G) offers 10.9 mA/cm² above the band gap of 2.18 eV, of which a film 500 nm thick on a mirror, with no reflection at its front, absorbs 10.4. With only the radiative loss of a perfect absorber with that gap, a film's efficiency would be 17.9%. That is as uncertain as the absorption near the edge.", "The shift exceeds the gap that it corrects, so the strength of the absorption near the edge is uncertain. Where that absorption is strong, the index is uncertain too, even at long wavelengths. In a magnet one shift for all transitions is crude, and those within an ion's own shell, which colour many such crystals, are missing.", "The remaining notes are on the crystal's structure and ground state.", "The crystal's relaxation moved far from the starting structure."]}, "run_times": {"this_property": ["HSE06 single point with band energies (20 atoms, 18 k-points, bands at 7 k-points, spin-polarised): 59 s on 16 vCPUs (Intel Xeon).", "r²SCAN+rVV10 single point with independent-particle optics (20 atoms, 84 k-points, 42-point k-mesh for the optics, 183 bands, k·p interpolation between the k-points, spin-polarised): 72 s on 16 vCPUs (Intel Xeon).", "r²SCAN+rVV10 single point with independent-particle optics (20 atoms, 84 k-points, 1 k-point for the optics, 30 empty bands, spin-polarised): 91 s on 16 vCPUs (Intel Xeon).", "Together these used 59 vCPU-minutes."]}}